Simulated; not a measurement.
{"formula": "SnSe2", "space_group": "P-3m1", "property": "relaxed structure and ground state", "method": {"name": "LDA", "program": "dft", "in_general": "The crystal is relaxed with density functional theory in a plane-wave PAW code, using LDA, the local density approximation, with spin. DFT starts from a learned potential's guess (PET-MAD or PET-OMat) where that lies near the starting structure, and from the starting structure too where the guess goes far. A few collinear magnetic orders are tried wherever a moment survives, and the relaxation keeps the starting symmetry unless such an order lowers it. All this is at 0 K, for perfectly ordered crystals, without zero-point energy, spin–orbit coupling, a Hubbard U or long-range dispersion forces.", "caveats": ["Its PAW files were made for PBE, and in tests two programs' LDA formation energies typically differed by 0.01 eV per atom, and by 0.02 in oxides."]}, "structure": {"cell": {"a": 3.801, "c": 5.889}, "sites": [["Sn", "1a", 0, 0, 0], ["Se", "2d", "1/3", "2/3", 0.2677]], "relaxed_in": "LDA", "starting_structure": "a measured one from the Crystallography Open Database", "before_relaxation": {"space_group": "P-3m1", "cell": {"a": 3.811, "c": 6.136}, "sites": [["Sn", "1a", 0, 0, 0], ["Se", "2d", "1/3", "2/3", 0.249]]}}, "values": {"volume_Å3_per_atom": 24.56, "density_g_per_cm3": 6.24, "formation_energy_eV_per_atom": -0.327, "band_gap_eV": 0.16, "least_direct_gap_eV": 0.68, "magnetic_order": "none"}, "measured": ["Measured at an unlisted temperature: a = 3.811 Å and c = 6.136 Å (Liu and Chang, Journal of Alloys and Compounds, 1992; COD 1548807). The relaxed volume is 4.5% smaller. In the measured cell, the relaxed fractional coordinates put every atom within 0.12 Å of its measured place."], "notes_on_the_results": {"notes": ["Relaxed SnSe₂: space group P-3m1, 3 atoms in the primitive cell, 24.56 Å³ per atom, 6.24 g/cm³", "Neighbours: Sn has 6 Se at 2.70 Å [SnSe₆ octahedron]. Se has 3 Sn at 2.70 Å. The shortest Sn–Sn distance is 3.80 Å.", "The strongest bonds, judged by their lengths, form layers, and the shortest contact between those is Se–Se at 3.51 Å.", "Formation energy: −0.327 eV per atom, from white Sn (space group I4_1/amd; LDA puts this form 18 meV per atom lower than grey Sn) and trigonal Se (space group P3_121).", "Magnetism: no moments survive from a start with parallel spins.", "Band gap (LDA): 0.16 eV, indirect, from a point near k = (0.07, 0.07, 0) to a point near k = (0, 0.42, 0.34). The least direct gap is 0.68 eV, at Γ. Here k is in the reciprocal axes of the conventional cell."]}, "run_times": {"this_calculation": ["LDA single point, 3 runs (3 atoms): from 3 s (240 k-points, spin-polarised, light settings) to 4 s (144 k-points, spin-polarised) on 4 vCPUs (AMD EPYC), summing to 10 s.", "LDA relaxation, 3 runs (3 atoms): from 3 s (288 k-points, 2 steps) to 8 s (700 k-points, 6 steps) on 4 vCPUs (AMD EPYC), summing to 16 s.", "LDA single point with band energies, 3 runs (3 atoms, 384 k-points): from 3 s (bands at 12 k-points) to 5 s (bands at 192 k-points) on 4 vCPUs (AMD EPYC), summing to 12 s.", "Together these used 2.5 vCPU-minutes."]}}